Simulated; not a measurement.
{"conductor": "NiSi (MnP type)", "space_group": "Pnma", "boundary": "(110) twin boundary", "disorientation_deg": 67, "guest": "Cu in place of Ni", "series": ["The resistance that guests add to the (110) twin boundary of NiSi (MnP type)", "The resistance that Cu adds to conductors' grain boundaries"], "method": "Landauer transmission at zero bias between two semi-infinite perfect crystals, from plane-wave PAW DFT in our DFT code, in r²SCAN, PBEsol and LAK (the meta-GGA of Lebeda, Aschebrock and Kümmel), all on one structure. The junction's potential comes from a slab of 138 atoms, with about 15 Å or more of each crystal, k-points that span 38 Å or more, a Gaussian smearing of 0.1 eV and no search for lower electronic states. Each crystal's potential comes from a bulk run of its own. The plane waves fade out smoothly around 480 eV in r²SCAN, 360 eV in PBEsol and 570 eV in LAK. The conductance per area, G, is averaged over the electrons' energies at 300 K, with the atoms at rest, and is summed over 1,205 inequivalent k-points in r²SCAN, which the program refined. With G₁ and G₂ the perfect crystals' ballistic conductances, the specific resistance is 1/G − (1/G₁ + 1/G₂)/2, a formula that takes the arriving electrons' directions to be randomised. 1 fΩ m² is 10⁻¹⁵ Ω m². Those sizes and methods are of the cell with 2.94 guests per nm². The clean boundary has the same cutoffs, in its own repeat.", "structure_found_by": "The clean boundary is flat, ordered and at 0 K. 999 trials on interatomic potentials, ranked by the learned potential PET-MAD, proposed its forms, at the crystal's own composition. r²SCAN relaxed the best in a periodic bicrystal, whose boundaries are about 13 Å apart, and this is the lowest that ended soundly, or the simplest that ties with it. It was then set between two perfect crystals at r²SCAN's lattice, which were held at the offset of that bicrystal's grains, and r²SCAN relaxed the 18 Å between them again, in a slab with about 7 Å or more of each. At 1.47 guests per nm², a learned potential proposed the guest's sites, r²SCAN relaxed 5 of them, and the lowest sound one was taken. Each denser cell starts from that site in a smaller repeat, with no new search, so it needn't be the lowest form at its coverage, and whether it would form wasn't calculated. Every cell was relaxed as a bicrystal with guests at one of its two boundaries, whose grains could part and slide, and then between perfect crystals as the clean one was. The guests are an ordered array, and not a random one. The dilute guest had no moment over 0.1 μB, so no cell has spin.", "tests": "On 15 ordered grain boundaries in 11 conductors, 25 Å of each crystal in the slab changed the resistance by at most 0.5%. Relaxing a region about 10 Å thicker around each of those boundaries changed its resistance by at most 2%. As a second code, SIESTA with TBtrans repeated 200 of our smaller ordered boundaries in PBEsol, on the same structures and by the same formula. Of those, 95 had a guest, and 183 were drawn at random. It gave no result on 2 more. Our DFT code's whole resistance differed from SIESTA's by a median 1.3%, and by at most 20%. In seven null tests, in which the guest was the host's own atom in a shaken supercell, the resistance came within 1.5% of the clean boundary's, and our margin for a real change is twice that. Without the refined run, what the guests add in the main method moved by a median 0.2% of the clean boundary's resistance, and by at most 3%, in 51 cells of 19 cases. A null test at copper's coherent twin was then 3.6% off, so without that run the margin is 7% at a boundary that reflects under a tenth.", "lab_check": "We found no usable measurement of what a known amount of an impurity adds to a boundary's resistance. On elemental metals' clean boundaries this method missed its lab check, as in earlier studies, since real polycrystals resisted up to several times as much.", "the_dilute_site": {"about": "In r²SCAN, PBEsol and RPBE, on r²SCAN's structures, scaled to each method's lattice, at a fixed length and at 0 K. A negative energy favours the boundary over the guest's lowest such site in the bulk. In 20 tests, twice the area moved such an energy by about 0.04 eV on average (3 to 6% of the mean size), and by 0.2 eV at most. The lab check above isn't of these energies.", "sort": "in place of Ni", "distance_from_the_boundary's_plane_A": 1.33, "segregation_energy_eV": {"r²SCAN": -0.27, "PBEsol": -0.25, "RPBE": -0.26}}, "by_coverage": [{"guests_per_nm2": 1.47, "guests'_spacing_along_their_rows_and_between_those_A": [8.3, 8.2], "doubts": ["Some of these results are doubtful; see the notes after them."], "results": {"r²SCAN": {"specific_resistance_fOhm_m2": 1.13, "conductance_per_fOhm_m2": 0.3597, "perfect_crystal's_ballistic_conductance_per_fOhm_m2": 0.605, "percent_of_channels_reflected": 40.6, "program's_estimate_of_the_k_sum's_error_in_the_conductance_percent": 0.6}, "PBEsol": {"specific_resistance_fOhm_m2": 1.11, "conductance_per_fOhm_m2": 0.3667, "perfect_crystal's_ballistic_conductance_per_fOhm_m2": 0.617, "percent_of_channels_reflected": 40.6, "program's_estimate_of_the_k_sum's_error_in_the_conductance_percent": 0.6}, "LAK": {"specific_resistance_fOhm_m2": 1.15, "conductance_per_fOhm_m2": 0.3551, "perfect_crystal's_ballistic_conductance_per_fOhm_m2": 0.599, "percent_of_channels_reflected": 40.7, "program's_estimate_of_the_k_sum's_error_in_the_conductance_percent": 0.7}}, "clean_boundary's_specific_resistance_fOhm_m2": {"r²SCAN": 1.17, "PBEsol": 1.15, "LAK": 1.19}, "added_resistance_fOhm_m2": {"r²SCAN": -0.04, "PBEsol": -0.04, "LAK": -0.04}, "added_as_percent_of_the_clean": {"r²SCAN": -4, "PBEsol": -4, "LAK": -3}, "agreement": "All 3 methods with a value have it lower the resistance, by 3% to 4%.", "in_r²SCAN": {"guest's_neighbours_within_1.25_times_its_shortest_bonds_A": {"Si": [2.35, 2.36, 2.38, 2.42, 2.5, 2.8], "Ni": [2.59, 2.65, 2.7, 2.7, 2.71]}, "widening_over_the_clean_boundary_A": 0.03, "grains'_slide_from_the_start_A": 0.03, "largest_change_in_a_distance_under_3.5_A_from_the_start_A": 0.01, "guest's_Bader_charge_e": -0.13}, "notes_on_the_results": {"doubts": ["In r²SCAN and PBEsol and LAK this cell or the clean one lacks the second, refined self-consistent run, so their difference is less sure."]}}, {"guests_per_nm2": 2.94, "guests'_spacing_along_their_rows_and_between_those_A": [5.6, 6.1], "doubts": ["Some of these results are doubtful; see the notes after them."], "results": {"r²SCAN": {"specific_resistance_fOhm_m2": 1.05, "conductance_per_fOhm_m2": 0.3698, "perfect_crystal's_ballistic_conductance_per_fOhm_m2": 0.605, "percent_of_channels_reflected": 38.9, "program's_estimate_of_the_k_sum's_error_in_the_conductance_percent": 0.6}, "PBEsol": {"specific_resistance_fOhm_m2": 1.02, "conductance_per_fOhm_m2": 0.3778, "perfect_crystal's_ballistic_conductance_per_fOhm_m2": 0.617, "percent_of_channels_reflected": 38.7, "program's_estimate_of_the_k_sum's_error_in_the_conductance_percent": 0.5}, "LAK": {"specific_resistance_fOhm_m2": 1.07, "conductance_per_fOhm_m2": 0.3645, "perfect_crystal's_ballistic_conductance_per_fOhm_m2": 0.599, "percent_of_channels_reflected": 39.2, "program's_estimate_of_the_k_sum's_error_in_the_conductance_percent": 0.6}}, "clean_boundary's_specific_resistance_fOhm_m2": {"r²SCAN": 1.17, "PBEsol": 1.15, "LAK": 1.19}, "added_resistance_fOhm_m2": {"r²SCAN": -0.12, "PBEsol": -0.12, "LAK": -0.11}, "added_as_percent_of_the_clean": {"r²SCAN": -10, "PBEsol": -11, "LAK": -9}, "agreement": "All 3 methods with a value have it lower the resistance, by 9% to 11%.", "in_r²SCAN": {"guest's_neighbours_within_1.25_times_its_shortest_bonds_A": {"Si": [2.36, 2.37, 2.39, 2.43, 2.5, 2.88], "Ni": [2.63, 2.65, 2.68, 2.68, 2.71]}, "widening_over_the_clean_boundary_A": 0.06, "grains'_slide_from_the_start_A": 0.22, "largest_change_in_a_distance_under_3.5_A_from_the_start_A": 0.17, "guest's_Bader_charge_e": -0.12}, "notes_on_the_results": {"doubts": ["In r²SCAN and PBEsol and LAK this cell or the clean one lacks the second, refined self-consistent run, so their difference is less sure."]}}], "the_boundary": {"about": "In r²SCAN, for the clean boundary in the periodic bicrystal. A bond joins unlike atoms within 2.94 Å. An atom is disturbed if its neighbours lie, as a root mean square, over a tenth of the shortest bond from their places in either grain.", "lattice_constants_A": [5.111, 3.345, 5.569], "energy_J_m2": 0.647, "excess_volume_A3_per_A2": -0.05, "repeat's_area_A2": 34.0, "the_boundary's_plane_is": "a glide plane", "disturbed_atoms_per_nm2": 35.3, "net_bonds_missing_per_nm2": 0.0, "shortest_distances_A": {"bicrystal": {"Ni–Ni": 2.6, "Ni–Si": 2.25, "Si–Si": 2.5}, "bulk": {"Ni–Ni": 2.64, "Ni–Si": 2.26, "Si–Si": 2.65}}}, "structure_at_2.94_guests_per_nm2": {"guest's_place_among_the_atoms_between_counted_from_0": 21, "repeat_in_the_plane_A": [[5.5689, 0.0, 0.0], [0.0, 6.1081, 0.0]], "lower_crystal": {"fills_the_heights_below_A": 3.459, "vectors_A": [[5.5689, 0.0, 0.0], [0.0, 6.1081, 0.0], [0.0, -1.8314, 2.7987]], "atoms_A": [["Ni", 2.442, 0.8, 2.781], ["Ni", -0.342, 1.957, 5.537], ["Ni", 0.338, 4.096, 6.936], ["Ni", 3.123, 2.939, 4.18], ["Si", -0.93, 1.532, 3.26], ["Si", 1.855, 1.225, 5.058], ["Si", 3.71, 3.364, 6.457], ["Si", 0.926, 3.671, 4.659]]}, "atoms_between_A": [["Si", 3.714, 5.204, 3.664], ["Ni", 0.342, 5.928, 4.142], ["Ni", 3.128, 2.949, 4.174], ["Si", 0.935, 3.681, 4.656], ["Si", 1.862, 1.231, 5.056], ["Ni", 5.228, 1.971, 5.522], ["Ni", 2.444, 5.087, 5.591], ["Si", 4.647, 5.82, 6.066], ["Si", 3.711, 3.366, 6.442], ["Ni", 0.342, 4.099, 6.939], ["Ni", 3.125, 1.108, 6.993], ["Si", 0.922, 1.831, 7.436], ["Si", 1.843, 5.52, 7.884], ["Ni", 5.231, 0.126, 8.347], ["Ni", 2.429, 3.255, 8.353], ["Si", 4.603, 4.002, 8.824], ["Si", 3.697, 1.549, 9.269], ["Ni", 0.322, 2.311, 9.681], ["Ni", 3.148, 5.43, 9.797], ["Si", 0.942, 0.023, 10.287], ["Si", 1.879, 3.695, 10.595], ["Cu", 5.206, 4.39, 11.22], ["Ni", 2.41, 1.46, 11.22], ["Si", 4.592, 2.115, 11.599], ["Si", 3.649, 5.862, 12.2], ["Ni", 3.083, 3.579, 12.537], ["Ni", 0.28, 0.467, 12.578], ["Si", 0.997, 2.635, 13.057], ["Si", 1.702, 5.054, 13.559], ["Ni", 5.151, 4.318, 13.899], ["Ni", 2.427, 1.092, 13.898], ["Si", 4.586, 0.463, 14.519], ["Si", 3.649, 2.855, 14.797], ["Ni", 0.324, 2.152, 15.321], ["Ni", 3.081, 5.119, 15.441], ["Si", 0.869, 4.383, 15.851], ["Si", 1.819, 0.741, 16.219], ["Ni", 5.189, 6.1, 16.748], ["Ni", 2.41, 2.976, 16.777], ["Si", 4.591, 2.256, 17.22], ["Si", 3.68, 4.678, 17.674], ["Ni", 0.305, 3.954, 18.117], ["Ni", 3.088, 0.831, 18.149], ["Si", 0.897, 0.103, 18.655], ["Si", 1.823, 2.545, 19.043], ["Ni", 5.191, 1.816, 19.507], ["Ni", 2.406, 4.809, 19.577], ["Si", 4.61, 4.068, 20.051], ["Si", 3.683, 0.409, 20.44], ["Ni", 0.308, 5.783, 20.93], ["Ni", 3.091, 2.654, 20.962], ["Si", 0.893, 1.929, 21.435]], "upper_crystal": {"fills_the_heights_above_A": 21.642, "vectors_A": [[-5.5689, 0.0, 0.0], [0.0, -6.1081, 0.0], [0.0, 1.8314, 2.7987]], "atoms_A": [["Ni", -2.483, 0.819, 18.165], ["Ni", 0.302, -0.337, 20.921], ["Ni", -0.379, -2.476, 22.32], ["Ni", -3.163, -1.319, 19.564], ["Si", 0.889, 0.088, 18.644], ["Si", -1.895, 0.394, 20.442], ["Si", -3.751, -1.744, 21.841], ["Si", -0.966, -2.051, 20.043]]}}, "run_times": ["r²SCAN relaxation between two leads, in our DFT code (92 atoms): 12 s on one H200.", "r²SCAN relaxation of a bicrystal and its third vector, in our DFT code (144 atoms): 239 s on 32 vCPUs (Intel Xeon).", "r²SCAN relaxation of a bicrystal and its third vector, in our DFT code (144 atoms): 18 s on one H200.", "r²SCAN relaxation between two leads, in our DFT code, 2 runs (92 to 184 atoms): 214 to 617 s each on 32 vCPUs (AMD EPYC, Intel Xeon).", "r²SCAN transmission in our DFT code (276 atoms): 340 s on one H100.", "PBEsol transmission in our DFT code (276 atoms): 323 s on one H100.", "LAK transmission in our DFT code (276 atoms): 781 s on one H100.", "r²SCAN transmission in our DFT code, 2 runs (138 atoms): 1,313 to 1,387 s each on 32 vCPUs (AMD EPYC).", "PBEsol transmission in our DFT code, 2 runs (138 atoms): 1,422 to 1,944 s each on 32 vCPUs (AMD EPYC, Intel Xeon).", "LAK transmission in our DFT code, 2 runs (138 atoms): 4,557 to 8,183 s each on 32 vCPUs (AMD EPYC 9755, Intel Xeon).", "r²SCAN relaxation of a bicrystal and its third vector, in our DFT code, 2 runs (72 atoms): 42 to 128 s each on 16 vCPUs (AMD EPYC)."]}